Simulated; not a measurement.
{"defect": "P in place of Si", "passivant": "H", "place": "2.7 Å into the Si from interface 1, Si(001) under SiO₂", "stack": "SiO₂ on Si(001)", "series": ["H beside P on the Si site of Si in a stack of SiO₂ on Si(001), by its depth at interface 1, Si(001) under SiO₂"], "model": "The clean cell has 258 atoms and is 12.2 × 12.2 Å in the plane. It repeats 18 Å of Si and 12 Å of amorphous SiO₂, with no vacuum. In the plane the Si has r²SCAN's lattice constant (a = 5.444 Å). The film is one small, fully bonded network of about 2.3 g/cm³, which stands in for the glass. The channel's atoms with one, two and three bonds to O number 2, 6 and 2 at interface 1, and 4, 5 and 2 at interface 2. The cell is one of 48 networks that were annealed by switching bonds under a model of springs, with six H atoms on chosen sorts of site. The learned potential PET-MAD relaxed the lowest, and r²SCAN chose among eight for a low energy, a clean gap, a small field in the channel and a usual density. The cell was aged until 47 anneals and pushes with PET-MAD proposed nothing that r²SCAN put 0.01 eV lower. r²SCAN then relaxed its atoms and its period. A real interface has many local structures, and this is only one.", "method": "Plane-wave PAW DFT in our DFT code, with waves that fade out about a cutoff of 510 eV and end at 561, the one k-point (¼, ¼, ¼) and 0.01 eV of Gaussian smearing. The meta-GGA r²SCAN and the screened hybrid HSE06 each relaxed all the atoms, at a fixed lattice. The learned potential PET-MAD, which knows no charge, relaxed 50 starts of the bare defect and 82 with the passivant, and proposed their forms. Rough neutral single points, and then the relaxed states' orbitals, suggested which charges could be stable with the Fermi level between about -1.6 and 2.7 eV on HSE06's scale below. No charge past ±4 was tried, nor past ±2 in a cell that differs from the clean one only by an O atom or an added H. r²SCAN relaxed the likeliest forms, and any that were built by rule, with the charge +1, 0 or −1 when bare and +2, +1 or 0 with the passivant. In each charge that the bare defect or the passivated one held, it also relaxed any new form among the lowest two that another learned potential found from those forms and 32 or more distortions. For the bare and the passivated defect that search had two rounds, whose starts and forms are counted together, repeats included. The second had more and other distortions, and handed up to twice as many forms to r²SCAN. HSE06 relaxed the lowest of them, and further starts. Each charge's lowest state was then solved again with a free spin and a search for lower electronic states. A charge counts only if it stays at the defect, and its periodic images are removed by this study's own solution of Komsa and Pasquarello's model for layered dielectrics. The single points are only of the charges that HSE06 holds. So small a cell can't show a shallow level. A layer's band edges are calculated apart, in the same functional on a k-mesh, and lined up by the potential at its inner atoms. They are the bulk material's, and lack a thin layer's confinement, though a monolayer's are those of the lone sheet. A crystal's have r²SCAN's shift from spin–orbit coupling, which nothing else has, and a glass's lie in the tails of its bands. No energy has vibrations or temperature.", "known_errors": "Against 10 measured activation energies of H₂'s reaction with dangling bonds and of the H's loss, with zero-point terms, HSE06 was 0.35 eV off on average (16% of their size). That missed our marks, but beat predicting no change between like cases. The others' mean misses were: HISS 0.36 eV (17%), r²SCAN 0.39 eV (18%). At the Si and Ge of a channel, its barriers counted from H₂ in the gas were on average 0.33 eV too low (21%), and its energies to free an H atom 0.48 eV too high (18%). Some of the measured barriers count from H₂ dissolved in the oxide, which could move that first error by 0.1 eV (6%) either way. Those are all in Si, SiGe, SiC or SiO₂, and no other material's, passivant's or step's energy was checked. r²SCAN's anharmonic X–H stretches were on average 2.6% from 12 measured ones, some of them on free surfaces. That failed our check, as it did no better between like cases than predicting no change. Against 10 measured levels of dangling bonds at Si and SiC under SiO₂, HSE06 was 0.58 eV off on average (28% of the gap). That failed our check, as it did no better between like cases than predicting no change. On Si its +1/0 levels were on average 0.31 eV too low (28%), and its 0/−1 levels 0.13 eV too high (12%). On SiC those of a C adatom over a second-layer C, which may not be the measured centre, were 2.01 eV too high (62%). Against 46 measured levels of main-group defects in bulk crystals, placed in the middle of such stacks' channels, HSE06 gave a value for 43, and was 0.13 eV off on average (7% of the gap). That missed our marks, but beat predicting no change between like cases. Against 24 measured levels of transition metals placed likewise, HSE06 was 0.18 eV off on average (13% of the gap). That passed our check. Against 9 measured levels in insulators, which are less surely assigned, HSE06 gave a value for 7, and was 0.54 eV off on average (8% of the insulator's calculated gap), mostly too low. That missed our marks, but beat predicting no change between like cases. Against 36 measured valence offsets at insulators, HSE06 was 0.73 eV off on average (36% of their size), mostly too low. That missed our marks, but beat predicting no change between like cases. HSE06's isotropic hyperfine couplings were a median of 22% from 9 measured ones. That missed our marks, but beat predicting no change between like cases. This stack's HSE06 barrier for holes from Si into amorphous SiO₂, as a mean over its interfaces, is 0.74 eV (17%) under the median of 4 laboratories' measurements. This stack's HSE06 barrier for electrons from the valence edge of Si into amorphous SiO₂, as a mean over its interfaces, is 0.49 eV (12%) under the median of 2 laboratories' measurements. A 4×4 k-mesh moved r²SCAN's formation energies of seven defects by up to 0.03 eV (about 1%) in a stack on Si that is 12 Å wide, and a Si vacancy's by 0.18 eV (about 5%) in one of 11 Å. The search for forms had one round unless the method says two, and it can miss a lower one, above all in a glass. After one round, a harder search put some charge over 0.1 eV lower in r²SCAN in 18 of 70 random defects, by 0.55 eV on average (19% of those formation energies) and up to 1.3. After two, a third round did so in 8 of 50 others, by 0.47 eV on average (23% of those formation energies) and up to 1.0. A state with fewer than two unpaired electrons had our DFT code's light search for lower electronic states, and its standard one lowered none of 180 such states. In 139 defects, VASP's r²SCAN levels on the same structures differed by 0.02 eV on average (0.8% of the first layer's HSE06 gap). In 73 cases drawn at random, a wider search from another seed found a passivated form over 0.1 eV lower in r²SCAN for 21, by up to 3.44 eV (74% of its binding energy). In 69 cases, VASP's r²SCAN binding energy on the same structures differed by 0.03 eV on average (0.5%).", "notes": ["The lone interstitial: In HSE06's charge +1 it brings the new bonds Si79–H259 and Si81–H259. In HSE06's charge −1 it brings the new bond Si79–H259.", "At a level outside the gap of Si, one of the two charges would in time give its carrier to those bands. It stays at the defect here, since this thin cell's gap is wider or its own atoms hold it.", "Bare: In HSE06 these atoms have left their sites in the clean stack, by up to 2.0 Å: in charge +1, 0 and −1, P259 and Si114. The energies and levels of such a charge include that rearrangement.", "With the passivant: In HSE06 these atoms have left their sites in the clean stack, by up to 2.0 Å: in charge +2, +1 and 0, P259 and Si114. The energies and levels of such a charge include that rearrangement.", "With the passivant: In charge +2 it lies 0.7 Å into the Si from interface 1, Si(001) under SiO₂.", "With the passivant: In charge +1 it lies 0.8 Å into the Si from interface 1, Si(001) under SiO₂.", "The interstitial H that some binding energies count from isn't at the named place in every charge. In HSE06 its charge −1 lies 8.9 Å into the Si."], "conventions": "Edges, levels and orbitals count from each functional's own valence edge of Si, where that layer comes nearest to the bare defect, though a lone interstitial inside that layer counts from the edge at its own place. A built-in field makes that edge vary with depth, which moves any energy that changes the charge. A binding energy is what it takes to remove the passivant, and a reaction energy is negative where passivation gives energy off. An energy at an edge or at mid-gap has the Fermi level there in Si, and each defect in its lowest held charge. Atoms keep their numbers in the clean stack, added ones follow those, and z runs across the layers. Each near atom is at its periodic image nearest the defect, so a bond may cross the cell's edge. An IAO charge is an atom's charge in our DFT code's intrinsic atomic orbitals.", "band_edges_eV": {"HSE06": {"Si": {"valence": 0.0, "conduction": 1.13}, "amorphous SiO₂": {"valence": -3.61, "conduction": 3.87}}, "HISS": {"Si": {"valence": 0.0, "conduction": 1.41}, "amorphous SiO₂": {"valence": -4.1, "conduction": 4.44}}, "TASK": {"Si": {"valence": 0.0, "conduction": 1.0}, "amorphous SiO₂": {"valence": -3.4, "conduction": 5.1}}, "r²SCAN": {"Si": {"valence": 0.0, "conduction": 0.76}, "amorphous SiO₂": {"valence": -3.02, "conduction": 3.34}}, "G₀W₀ from HSE06, in the bulk crystal, on HSE06's scale, with no like correction to the defect's levels": {"known_error": "G₀W₀'s edges aren't shown to be better than the hybrids'. It has no vertex terms or vibrations, its gap of Si is 1.41 eV, or 26% over the 1.12 measured at room temperature, and a start from r²SCAN made seven crystals' gaps 6 to 15% narrower.", "Si": {"valence": -0.55, "conduction": 0.86}}}, "binding_energy_eV": {"against a free H atom": {"with both in charge +1": {"HSE06": 0.93, "HISS": 0.95, "r²SCAN": 0.9}, "with both in charge 0": {"HSE06": 3.03, "HISS": 3.15, "r²SCAN": 3.03}, "at the valence edge": {"HSE06": 2.43, "HISS": 2.42, "r²SCAN": 2.69}, "at mid-gap": {"HSE06": 3.0, "HISS": 3.13, "r²SCAN": 3.03}, "at the conduction edge": {"HSE06": 3.03, "HISS": 3.15, "r²SCAN": 3.03}}, "against interstitial H, as found at one place 7.1 Å into the Si": {"at the valence edge, where HSE06 gives that the charge +1": {"HSE06": 1.03, "r²SCAN": 1.4}, "at mid-gap, where HSE06 gives that the charge +1": {"HSE06": 2.15, "r²SCAN": 2.13}, "at the conduction edge, where HSE06 gives that the charge −1": {"HSE06": 2.09, "r²SCAN": 2.14}}}, "reaction_energy_at_mid-gap_eV": {"exchanging atoms with H₂ molecules": {"HSE06": -0.73, "HISS": -0.87, "r²SCAN": -0.7}}, "effect on the gap of Si": {"bare, it has a deep level in the gap; with the passivant, it is neutral across the gap": ["HSE06", "HISS", "TASK", "r²SCAN"]}, "lowest_held_charges_as_the_Fermi_level_rises_through_that_gap": {"bare": {"HSE06": ["+1", "0"], "HISS": ["+1", "0"], "TASK": ["+1", "0"], "r²SCAN": ["+1", "0"]}, "passivated": {"HSE06": ["0"], "HISS": ["0"], "TASK": ["0"], "r²SCAN": ["0"]}}, "charge_transition_levels_eV": {"bare": {"+1/0": {"HSE06": 0.6, "HISS": 0.73, "TASK": 0.42, "r²SCAN": 0.34}, "0/−1": {"HSE06": 1.23, "HISS": 1.55, "TASK": 1.12, "r²SCAN": 0.98}}, "passivated": {"+2/+1, which are never the lowest together in HSE06": {"HSE06": 0.35, "HISS": 0.44, "TASK": 0.13, "r²SCAN": 0.13}, "+2/0": {"HSE06": -0.58, "HISS": -0.52, "TASK": -1.06, "r²SCAN": -0.83}, "+1/0, which are never the lowest together in HSE06": {"HSE06": -1.5, "HISS": -1.47, "TASK": -2.26, "r²SCAN": -1.79}}}, "agreement_of_the_functionals": {"spread_of_the_binding_energy_at_mid-gap": "0.13 eV, or 4% of HSE06's binding energy", "all_give_the_reaction_with_the_elements_one_sign": true}, "bare_at_mid-gap_in_HSE06": [{"charge": "+1", "net_spin_moment_mu_B": 0, "atoms": [{"atom": "P259", "bonds_angstrom": {"Si114": 2.254, "Si104": 2.355, "Si102": 2.377, "Si119": 2.581}, "bond_angles_degrees": [105.4, 107.4, 109.6, 109.7, 111.4, 113.0], "iao_charge": -0.12}, {"atom": "Si102", "bonds_angstrom": {"Si91": 2.343, "P259": 2.377, "Si111": 2.389, "Si94": 2.407}, "bond_angles_degrees": [94.3, 105.6, 105.9, 113.5, 115.8, 121.0], "iao_charge": 0.09, "iao_charge_in_the_clean_stack": 0.01}, {"atom": "Si114", "bonds_angstrom": {"O196": 1.617, "O189": 1.617, "P259": 2.254, "Si125": 2.399}, "bond_angles_degrees": [97.5, 106.3, 111.3, 111.7, 113.0, 115.5], "iao_charge": 1.16, "iao_charge_in_the_clean_stack": -0.07}, {"atom": "Si104", "bonds_angstrom": {"Si93": 2.351, "P259": 2.355, "Si95": 2.398, "Si113": 2.423}, "bond_angles_degrees": [91.1, 106.5, 106.8, 114.9, 116.1, 120.5], "iao_charge": 0.08, "iao_charge_in_the_clean_stack": 0.0}], "new_bonds_angstrom": {"Si102–P259": 2.38, "Si104–P259": 2.35, "Si114–O189": 1.62, "Si114–O196": 1.62, "Si114–P259": 2.25, "Si119–P259": 2.58}, "broken_bonds_angstrom": {"Si102–Si114": 3.68, "Si104–Si114": 3.77}, "largest_move_of_a_host_atom_angstrom": {"within 5 Å": 1.86, "beyond": 0.37}, "localised_orbitals": [{"eV": 0.82, "spin": "both", "filling": 0.0, "share_on_the_near_atoms": 0.56, "largest_shares": {"Si119": 0.22, "P259": 0.1, "Si129": 0.08, "Si118": 0.06}}], "included_correction_for_periodic_images_eV": 0.06}], "passivated_in_HSE06": [{"charge": "+2", "net_spin_moment_mu_B": 0, "atoms": [{"atom": "P259", "bonds_angstrom": {"Si114": 2.246, "Si104": 2.362, "Si102": 2.375}, "bond_angles_degrees": [105.2, 109.1, 110.5], "iao_charge": -0.12}, {"atom": "H260", "bonds_angstrom": {"O183": 0.996}, "iao_charge": 0.43}, {"atom": "Si102", "bonds_angstrom": {"Si91": 2.344, "P259": 2.375, "Si111": 2.389, "Si94": 2.408}, "bond_angles_degrees": [94.5, 105.7, 106.2, 112.2, 115.1, 122.2], "iao_charge": 0.09, "iao_charge_in_the_clean_stack": 0.01}, {"atom": "Si114", "bonds_angstrom": {"O196": 1.614, "O189": 1.622, "P259": 2.246, "Si125": 2.398}, "bond_angles_degrees": [100.3, 106.5, 110.1, 111.5, 112.2, 115.2], "iao_charge": 1.17, "iao_charge_in_the_clean_stack": -0.07}, {"atom": "Si104", "bonds_angstrom": {"Si93": 2.351, "P259": 2.362, "Si95": 2.4, "Si113": 2.429}, "bond_angles_degrees": [90.9, 106.1, 107.1, 114.9, 116.0, 120.8], "iao_charge": 0.08, "iao_charge_in_the_clean_stack": 0.0}], "new_bonds_angstrom": {"Si102–P259": 2.37, "Si104–P259": 2.36, "Si114–O189": 1.62, "Si114–O196": 1.61, "Si114–P259": 2.25, "O183–H260": 1.0}, "broken_bonds_angstrom": {"Si102–Si114": 3.67, "Si104–Si114": 3.76}, "largest_move_of_a_host_atom_angstrom": {"within 5 Å": 1.86, "beyond": 0.43}, "localised_orbitals": [{"eV": 0.54, "spin": "both", "filling": 0.0, "share_on_the_near_atoms": 0.44, "largest_shares": {"Si119": 0.23, "P259": 0.1, "Si129": 0.08, "Si118": 0.06}}], "included_correction_for_periodic_images_eV": 0.3}, {"charge": "+1", "net_spin_moment_mu_B": 1, "atoms": [{"atom": "P259", "bonds_angstrom": {"Si114": 2.221, "Si104": 2.292, "Si102": 2.316}, "bond_angles_degrees": [106.2, 110.9, 114.4], "iao_charge": -0.25}, {"atom": "H260", "bonds_angstrom": {"O183": 0.991}, "iao_charge": 0.43}, {"atom": "Si119", "bonds_angstrom": {"Si109": 2.337, "Si110": 2.359, "Si129": 2.387}, "bond_angles_degrees": [99.6, 109.5, 117.3], "iao_charge": -0.13, "iao_charge_in_the_clean_stack": -0.18}, {"atom": "Si102", "bonds_angstrom": {"P259": 2.316, "Si91": 2.347, "Si94": 2.377, "Si111": 2.39}, "bond_angles_degrees": [93.7, 107.4, 107.4, 109.3, 116.4, 121.0], "iao_charge": 0.1, "iao_charge_in_the_clean_stack": 0.01}, {"atom": "Si114", "bonds_angstrom": {"O196": 1.621, "O189": 1.627, "P259": 2.221, "Si125": 2.39}, "bond_angles_degrees": [101.8, 105.0, 108.8, 112.5, 113.7, 114.4], "iao_charge": 1.16, "iao_charge_in_the_clean_stack": -0.07}, {"atom": "Si104", "bonds_angstrom": {"P259": 2.292, "Si93": 2.357, "Si95": 2.366, "Si113": 2.42}, "bond_angles_degrees": [89.2, 108.4, 109.8, 111.6, 115.9, 119.8], "iao_charge": 0.09, "iao_charge_in_the_clean_stack": 0.0}], "new_bonds_angstrom": {"Si102–P259": 2.32, "Si104–P259": 2.29, "Si114–O189": 1.63, "Si114–O196": 1.62, "Si114–P259": 2.22, "O183–H260": 0.99}, "broken_bonds_angstrom": {"Si102–Si114": 3.63, "Si104–Si114": 3.72}, "largest_move_of_a_host_atom_angstrom": {"within 5 Å": 1.78, "beyond": 0.43}, "hirshfeld_spins": {"Si119": 0.43, "P259": 0.09, "Si129": 0.08}, "hyperfine_couplings_MHz": [{"atom": "P259", "isotope": "P-31", "isotropic": 531.1, "principal_values": [506.6, 509.7, 576.9]}, {"atom": "Si119", "isotope": "Si-29", "isotropic": -395.4, "principal_values": [-497.6, -347.5, -341.1]}, {"atom": "Si118", "isotope": "Si-29", "isotropic": -55.2, "principal_values": [-64.6, -51.8, -49.2]}, {"atom": "Si129", "isotope": "Si-29", "isotropic": -28.1, "principal_values": [-44.2, -21.5, -18.8]}], "localised_orbitals": [{"eV": 0.08, "spin": "up", "filling": 1.0, "share_on_the_near_atoms": 0.47, "largest_shares": {"Si119": 0.29, "P259": 0.11, "Si129": 0.07, "Si118": 0.05}}], "included_correction_for_periodic_images_eV": 0.09}, {"charge": "0", "net_spin_moment_mu_B": 0, "atoms": [{"atom": "P259", "bonds_angstrom": {"Si114": 2.226, "Si104": 2.256, "Si102": 2.284}, "bond_angles_degrees": [107.3, 112.8, 118.6], "iao_charge": -0.35}, {"atom": "H260", "bonds_angstrom": {"Si119": 1.478}, "iao_charge": -0.08}, {"atom": "Si102", "bonds_angstrom": {"P259": 2.284, "Si91": 2.344, "Si94": 2.361, "Si111": 2.391}, "bond_angles_degrees": [93.6, 108.2, 108.3, 109.7, 117.2, 118.4], "iao_charge": 0.11, "iao_charge_in_the_clean_stack": 0.01}, {"atom": "Si114", "bonds_angstrom": {"O196": 1.626, "O189": 1.627, "P259": 2.226, "Si125": 2.385}, "bond_angles_degrees": [100.9, 104.0, 108.0, 114.0, 114.4, 114.8], "iao_charge": 1.15, "iao_charge_in_the_clean_stack": -0.07}, {"atom": "Si104", "bonds_angstrom": {"P259": 2.256, "Si95": 2.349, "Si93": 2.356, "Si113": 2.411}, "bond_angles_degrees": [89.8, 109.5, 109.9, 111.4, 116.2, 117.7], "iao_charge": 0.1, "iao_charge_in_the_clean_stack": 0.0}], "new_bonds_angstrom": {"Si102–P259": 2.28, "Si104–P259": 2.26, "Si114–O189": 1.63, "Si114–O196": 1.63, "Si114–P259": 2.23, "Si119–H260": 1.48}, "broken_bonds_angstrom": {"Si102–Si114": 3.63, "Si104–Si114": 3.73}, "largest_move_of_a_host_atom_angstrom": {"within 5 Å": 1.75, "beyond": 0.41}, "included_correction_for_periodic_images_eV": 0.0, "near_atoms_angstrom": {"P259": [1.1, 0.35, -0.74], "H260": [-1.1, -0.35, 0.74], "Si119": [-2.07, -0.57, -0.35], "Si114": [1.57, 0.63, 1.42], "O189": [0.44, 1.72, 1.84], "O196": [1.24, -0.66, 2.35], "Si102": [1.05, 2.42, -1.7], "Si104": [2.34, -1.27, -1.7], "Si110": [-1.35, -2.38, -1.7], "Si109": [-2.51, 1.28, -1.73], "O238": [-1.99, 0.97, 2.81], "Si158": [-0.78, 2.03, 2.87], "Si93": [0.51, -1.84, -3.07], "Si91": [-0.73, 1.88, -3.12], "O256": [0.68, -3.21, 2.2], "Si129": [-4.02, -0.7, 0.98], "Si111": [0.45, 4.26, -0.31], "Si113": [2.93, -3.13, -0.29], "Si125": [3.82, 1.42, 1.58], "O216": [-3.56, -1.14, 2.49], "Si153": [-2.96, -0.08, 3.58], "O202": [-4.56, 0.83, 1.28], "Si95": [4.14, -0.6, -3.05], "Si94": [2.89, 3.07, -3.04]}}], "hydrogen's_vibrations_in_r²SCAN": {"charge": "0", "stretches_with_only_that_bond's_atoms_moving_per_cm": [{"bond": "Si119–H260", "length_angstrom": 1.479, "with_H": {"harmonic": 2236, "anharmonic_fundamental": 2171}, "with_D": {"harmonic": 1609, "anharmonic_fundamental": 1575}}], "harmonic_modes_of_its_H_with_all_other_atoms_held_per_cm": [549, 702, 2203], "their_zero_point_energy_eV": {"H": 0.214, "D": 0.151}}, "higher_forms_with_the_passivant": {"charge +2": {"r²SCAN": [{"eV_higher": 0.28, "net_spin_moment_mu_B": 0, "new_bonds_angstrom": {"Si102–P259": 2.38, "Si104–P259": 2.38, "Si114–O189": 1.76, "Si114–O196": 1.61, "Si114–P259": 2.23, "O189–H260": 1.01}, "broken_bonds_angstrom": {"Si102–Si114": 3.74, "Si104–Si114": 3.67}}, {"eV_higher": 0.53, "net_spin_moment_mu_B": 0, "new_bonds_angstrom": {"Si102–P259": 2.39, "Si104–P259": 2.35, "Si114–O189": 1.61, "Si114–O196": 1.84, "Si114–P259": 2.22, "O196–H260": 0.99}, "broken_bonds_angstrom": {"Si102–Si114": 3.6, "Si104–Si114": 3.75}}, {"eV_higher": 0.9, "net_spin_moment_mu_B": 0, "new_bonds_angstrom": {"Si114–P259": 2.28, "Si119–P259": 2.37, "Si119–H260": 1.58, "Si129–H260": 1.72, "O189–P259": 1.57, "O196–P259": 1.57}, "broken_bonds_angstrom": {"Si119–Si129": 3.21}}, {"eV_higher": 0.99, "net_spin_moment_mu_B": 0, "new_bonds_angstrom": {"Si112–H260": 1.57, "Si114–P259": 2.3, "Si119–P259": 2.39, "Si123–H260": 1.59, "O189–P259": 1.57, "O196–P259": 1.58}, "broken_bonds_angstrom": {"Si112–Si123": 3.07}}, {"eV_higher": 1.06, "net_spin_moment_mu_B": 0, "new_bonds_angstrom": {"Si114–P259": 2.27, "O189–P259": 1.55, "O196–P259": 1.56, "P259–H260": 1.45}}, {"eV_higher": 1.63, "net_spin_moment_mu_B": 0, "new_bonds_angstrom": {"Si119–P259": 2.34, "O189–P259": 1.56, "O196–P259": 1.55, "P259–H260": 1.45}}]}, "charge +1": {"r²SCAN": [{"eV_higher": 0.22, "net_spin_moment_mu_B": 1, "new_bonds_angstrom": {"Si102–P259": 2.34, "Si104–P259": 2.3, "Si114–O189": 1.78, "Si114–O196": 1.62, "Si114–P259": 2.21, "O189–H260": 0.99}, "broken_bonds_angstrom": {"Si102–Si114": 3.69, "Si104–Si114": 3.65}}, {"eV_higher": 0.35, "net_spin_moment_mu_B": 1, "new_bonds_angstrom": {"Si102–P259": 2.31, "Si104–P259": 2.29, "Si114–O189": 1.61, "Si114–O196": 1.84, "Si114–P259": 2.19, "O196–H260": 0.99}, "broken_bonds_angstrom": {"Si102–Si114": 3.58, "Si104–Si114": 3.71}}, {"eV_higher": 0.62, "net_spin_moment_mu_B": 1, "new_bonds_angstrom": {"Si114–P259": 2.28, "O189–P259": 1.55, "O196–P259": 1.57, "P259–H260": 1.43}}, {"eV_higher": 0.85, "net_spin_moment_mu_B": 1, "new_bonds_angstrom": {"Si114–P259": 2.29, "Si119–P259": 2.39, "Si119–H260": 1.54, "O189–P259": 1.58, "O196–P259": 1.58}, "broken_bonds_angstrom": {"Si109–Si119": 2.77}}, {"eV_higher": 0.97, "net_spin_moment_mu_B": 1, "new_bonds_angstrom": {"Si114–P259": 2.25, "Si119–P259": 2.27, "Si119–H260": 1.78, "Si129–H260": 1.56, "O189–P259": 1.57, "O196–P259": 1.58}, "broken_bonds_angstrom": {"Si119–Si129": 3.32}}, {"eV_higher": 1.26, "net_spin_moment_mu_B": 1, "new_bonds_angstrom": {"Si112–H260": 1.58, "Si114–P259": 2.3, "Si119–P259": 2.4, "O189–P259": 1.57, "O196–P259": 1.58}}, {"eV_higher": 1.33, "net_spin_moment_mu_B": 1, "new_bonds_angstrom": {"Si119–P259": 2.35, "O189–P259": 1.57, "O196–P259": 1.57, "P259–H260": 1.46}}]}, "charge 0": {"r²SCAN": [{"eV_higher": 1.84, "net_spin_moment_mu_B": 0, "new_bonds_angstrom": {"Si114–P259": 2.28, "Si119–P259": 2.36, "O189–P259": 1.71, "O196–P259": 1.65, "P259–H260": 1.48}}, {"eV_higher": 2.28, "net_spin_moment_mu_B": 0, "new_bonds_angstrom": {"Si114–P259": 2.33, "Si119–H260": 1.48, "O189–P259": 1.61, "O196–P259": 1.63}}, {"eV_higher": 2.54, "net_spin_moment_mu_B": 0, "new_bonds_angstrom": {"Si102–P259": 2.31, "Si104–P259": 2.28, "Si114–O189": 1.63, "Si114–O196": 1.63, "Si114–P259": 2.22, "O183–H260": 0.99}, "broken_bonds_angstrom": {"Si102–Si114": 3.61, "Si104–Si114": 3.71}}, {"eV_higher": 2.59, "net_spin_moment_mu_B": 0, "new_bonds_angstrom": {"Si114–P259": 2.29, "Si119–P259": 2.4, "Si119–H260": 1.55, "O189–P259": 1.58, "O196–P259": 1.59}, "broken_bonds_angstrom": {"Si109–Si119": 2.7}}, {"eV_higher": 2.65, "net_spin_moment_mu_B": 0, "new_bonds_angstrom": {"Si102–P259": 2.33, "Si104–P259": 2.29, "Si114–O189": 1.78, "Si114–O196": 1.62, "Si114–P259": 2.21, "O189–H260": 0.99}, "broken_bonds_angstrom": {"Si102–Si114": 3.66, "Si104–Si114": 3.64}}, {"eV_higher": 2.76, "net_spin_moment_mu_B": 0, "new_bonds_angstrom": {"Si114–P259": 2.3, "O189–P259": 1.57, "O196–P259": 1.6, "P259–H260": 1.46}}]}}, "run_times": ["r²SCAN relaxation in our DFT code, 83 runs (258 to 259 atoms): 63 to 954 s each on 16 vCPUs (AMD EPYC, AMD EPYC 9755, Intel Xeon, Intel Xeon 6975P-C).", "search of the defect's forms with the learned potential PET-MAD, 6 runs (258 to 259 atoms): 283 to 725 s each on 16 vCPUs (AMD EPYC, Intel Xeon).", "r²SCAN single point with a search for lower states in our DFT code, 11 runs (258 to 259 atoms): 106 to 769 s each on 16 vCPUs (AMD EPYC, Intel Xeon, Intel Xeon 6975P-C, Intel Xeon Platinum 8488C).", "r²SCAN rough single points on the proposed forms in our DFT code, 14 runs (258 to 259 atoms): 17 to 422 s each on 16 vCPUs (AMD EPYC, AMD EPYC 9R45, Intel Xeon).", "relaxations with a learned potential, and not DFT, 19 runs (258 to 259 atoms): 4 to 15 s each on one shared H100.", "HSE06 relaxation in our DFT code (258 atoms): 20 s on one H100.", "HSE06 single point with a search for lower states in our DFT code, 4 runs (258 to 259 atoms): 34 to 40 s each on one H200.", "HSE06 relaxation in our DFT code, 6 runs (258 to 259 atoms): 370 to 2,071 s each on 16 vCPUs (AMD EPYC, Intel Xeon).", "HSE06 single point with a search for lower states in our DFT code, 5 runs (258 to 259 atoms): 545 to 910 s each on 32 vCPUs (AMD EPYC, AMD EPYC 9755, Intel Xeon).", "HISS single point with a search for lower states in our DFT code, 3 runs (258 atoms): 1,036 to 1,552 s each on 32 vCPUs (AMD EPYC, Intel Xeon).", "HISS single point with a search for lower states in our DFT code (258 atoms): 60 s on one H200.", "TASK single point with a search for lower states in our DFT code, 4 runs (258 atoms): 103 to 267 s each on 16 vCPUs (AMD EPYC, Intel Xeon).", "r²SCAN single point with a search for lower states in our DFT code, 2 runs (259 atoms): 11 to 15 s each on one H100.", "r²SCAN relaxation in our DFT code, 2 runs (258 to 259 atoms): 13 to 16 s each on one H100.", "HSE06 single point with a search for lower states in our DFT code (259 atoms): 38 s on one H100.", "HISS single point with a search for lower states in our DFT code, 3 runs (259 atoms): 50 to 52 s each on one H100.", "TASK single point with a search for lower states in our DFT code, 3 runs (259 atoms): 12 to 16 s each on one H100.", "r²SCAN displacements of hydrogen in our DFT code (259 atoms): 374 s on 16 vCPUs (AMD EPYC).", "r²SCAN relaxation in our DFT code, 2 runs (259 atoms): 13 to 16 s each on one H200.", "HSE06 relaxation in our DFT code, 4 runs (259 atoms): 19 to 38 s each on one H200."]}